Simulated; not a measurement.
{"formula": "Ba8As5F", "space_group": "I-4", "property": "orbital make-up of the electronic states", "method": {"name": "r²SCAN+rVV10, with Löwdin's projections of the states", "program": "our DFT code", "known_error": "In our tests on 61 crystals, our DFT code and VASP agreed within 0.05 eV on a centre and 1 point on a share nine times in ten, but another choice of orbitals often changes a share by 10 to 60% of itself, and typically moves a centre by 0.1 eV, or by 0.3 for an early metal's d and 0.7 for a metal's p."}, "notes": ["Our DFT code projects the states on free atoms' orbitals, made orthogonal by Löwdin's method, and our own script averages over energy, so counts and shares are approximate.", "A shell's centre is the mean energy of the middle 80% of its filled states, over all its element's atoms, and its marks are the means around their 10% and 90% points. Its count includes its share of the bonds, so a formally empty shell has one too.", "What a shell has below the lowest energy that is counted, as in the 2s bands of N, O and F, is left out, so its count can be short.", "Energies are from the valence-band top, and states are counted down to −12 eV, or −17 for Ba 5p and As 4s. A shell may have gaps between its marks, so its centre is a mean and needn't be a level. Weight in a distant band can pull a mark far out, and the centre too.", "The shares of the highest filled and the lowest empty state are means over any states that are degenerate with them. Those within 0.3 eV can differ, since a flatter band nearby can outweigh that state.", "The rest of the states lies in shells that aren't named, such as most elements' outer s, or in no orbital, as between the atoms. Most metals' empty p shells aren't projected on, so their neighbours' counts and shares take in part of that weight.", "The empty d shell of Ba is projected on for the shares, and not for the counts.", "The d shell of Ba is wide enough to take in part of the neighbours' states, so its weight in the filled states can be too high.", "These states are calculated without spin–orbit coupling, which would split Ba 5p.", "The remaining notes are on the crystal's structure and ground state.", "The gap in r²SCAN+rVV10 is typically 20 to 30% too narrow, by our tests."], "values": {"filled_shells": {"Ba 5p": {"electrons_per_atom": 6.0, "centre_eV": -13.24, "lower_mark_eV": -13.7, "upper_mark_eV": -12.7}, "As 4s": {"electrons_per_atom": 1.8, "centre_eV": -8.8, "lower_mark_eV": -10.0, "upper_mark_eV": -8.6}, "As 4p": {"electrons_per_atom": 4.9, "centre_eV": -0.86, "lower_mark_eV": -1.6, "upper_mark_eV": -0.3}, "F 2p": {"electrons_per_atom": 5.8, "centre_eV": -5.02, "lower_mark_eV": -5.1, "upper_mark_eV": -5.0}}, "shares_within_0.3_eV_of_the_valence_band_top_percent": {"As 4p": 74, "Ba 5d": 20, "the rest": 5}, "shares_within_0.3_eV_of_the_conduction_band_bottom_percent": {"Ba 5d": 81, "As 4p": 4, "As 4s": 2, "the rest": 14}, "shares_of_the_highest_filled_state_percent": {"As 4p": 80, "Ba 5d": 14, "the rest": 5}, "shares_of_the_lowest_empty_state_percent": {"Ba 5d": 76, "As 4s": 3, "As 4p": 1, "the rest": 20}}, "structure": {"cell": {"a": 9.773, "c": 9.941}, "sites": [["Ba", "8g", 0.0672, 0.1889, 0.3039], ["Ba", "8g", 0.0714, 0.3142, 0.9306], ["As", "2a", 0, 0, 0], ["As", "8g", 0.1263, 0.2475, 0.621], ["F", "2c", 0, 0.5, 0.25]], "relaxed_in": "r²SCAN+rVV10", "starting_structure": "a calculated one from the Alexandria database"}, "ground_state": {"method": "r²SCAN+rVV10", "program": "our DFT code", "energy_above_hull_meV_per_atom": 36, "magnetic_order": "none"}, "notes_on_the_results": {"notes": ["The highest energy at which Ba 5p holds most of the states is −12.80 eV, and the next band begins 3.55 eV above that."]}, "run_times": {"this_property": ["Our DFT code, r²SCAN+rVV10 single point with density of states, 2 runs (14 atoms, 4×4×4 k-mesh, 8×8×8 k-mesh for the density of states): 60 to 74 s each on 16 vCPUs (AMD EPYC).", "Of these, the runs added for the analysis of the shells (methods run: r²SCAN+rVV10) used 16 vCPU-minutes.", "Of these, the runs added for the analysis of the band edges (methods run: r²SCAN+rVV10) used 20 vCPU-minutes.", "A calculation may also rest on runs that weren't added for it."]}}